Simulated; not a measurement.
{"step": "WF* + H* → W* + HF*", "face": "W(110)", "about": "Part of a network of reactions for the thermal atomic layer deposition of W on itself. The slab was cut from the crystal at rev-vdW-DF2's lattice (a = 3.172 Å), and is 6.7 Å thick, with its lowest 50% of atoms held. In rev-vdW-DF2's tests of this slab with Cl, CO and an adatom, a finer k-mesh than the energies' moved an energy of adsorption by up to 0.04 eV (2.1%), a wider cell (where the site was the same) by 0.010 eV (0.5%), and more held layers by 0.02 eV (0.8%), where the percentages are of those energies' mean size.", "method": "Plane-wave PAW DFT in our DFT code. rev-vdW-DF2 made the structures and vibrations, from starts that learned potentials proposed, and r²SCAN+rVV10, optB88-vdW and RPBE are single points on those structures. optB88-vdW is close kin to rev-vdW-DF2, so their agreement shows little, and RPBE has no dispersion, so it binds large fragments too weakly. A star marks what is adsorbed. Each fragment is alone in its cell on a clean face, where a film that grows is crowded and rough. Energies are electronic, with no zero-point energy unless they say so. The slab is W64, with its lowest 32 atoms held, in a cell of 1.14 nm² by 27.5 Å, with a dipole correction. Its k-mesh is 3×3 for structures and 3×3 for energies, which are extrapolated from a Gaussian smearing of 0.2 eV. Each energy had a search for lower electronic states. rev-vdW-DF2's also tested for a magnet, and the other methods have spin only where it found one. Wavenumbers are with the slab held still, so by the reduced mass the stretch of a bond to one of its atoms is too low, by up to about half where that atom is much the lighter. Reactants and products are each at their lowest found, and apart, from runs that aren't among those timed here. Atoms count as bonded within 1.22 times the sum of their covalent radii plus 0.1 Å, and hollows of different stacking aren't told apart.", "search": "The learned potential PET-MAD began 18 scans and 40 guesses with the bonds half made, and refined the lowest. Another learned potential climbed from 32 copies of the lowest tops. DFT tried 1 of the lowest paths, and a lower one may exist. Moves between sites and conformers are taken to be faster than the step. One calculator jumped between all these structures, which is the likely cause of any warning on its trajectory's energy.", "known_errors": ["Against 15 barriers of small molecules on Ru, Rh, Ir and NiAl, derived from measurements (three are those of functionals that match molecular beams, one of them RPBE), the mean absolute error was 0.41 eV (46% of the mean size) in rev-vdW-DF2, 0.50 (55%) in r²SCAN+rVV10, 0.35 (39%) in optB88-vdW and 0.16 (18%) in RPBE. On average rev-vdW-DF2 put the 7 from the gas 0.56 eV (77%) too low, the 5 splittings on the surface 0.29 eV (31%) too low and the 3 recombinations 0.28 eV (22%) too high. In rev-vdW-DF2, 29 differences between them of over 0.2 eV (0.87 on average) were 58% off, and 86% had the right sign. So rev-vdW-DF2 missed our pass mark (0.2 eV and 25%, with differences under 50% off and 85% right in sign). RPBE met it. Trends between faces are barely tested. No measured case had a halogen, a precursor or a large ligand, or was on Mo or a silicide.", "In all 26 whole reactions that were checked against tabulated enthalpies (of metal halides, carbonyls and RuO₄), all four methods put the way from the gaseous precursor to the film too far uphill, by a mean 1.6 to 1.9 eV a molecule (47% to 57% of the mean size). Their spread doesn't show this error, and how it's shared among the steps is unknown.", "A random 162 steps were searched again on PET-MAD alone, about three times as hard and from another seed. In rev-vdW-DF2 its top was over 0.1 eV lower (about 14% of a typical barrier) in 24, and that much higher in 11. Only 10 of the lower ones were converged saddles that lead to the products, and those were at most 0.5 eV lower.", "As a test of the program alone, VASP made r²SCAN+rVV10 single points on the same structures for 1099 steps of smaller fragments without spin. Its barriers differed from our DFT code's by a mean 0.004 eV (0.6% of their mean size), and by at most 0.03."], "outcome": "On the lowest proposed path DFT couldn't converge this step's saddle, so the barrier is only an estimate, which may be too high or too low. The top is no stationary point: DFT relaxed it with its reacting coordinates held where PET-MAD's path was highest, and with springs on any other bond within the adsorbate that was about to part. ", "reaction_energy_eV": {"rev-vdW-DF2": 2.24, "r²SCAN+rVV10": 2.46, "optB88-vdW": 2.25, "RPBE": 2.31, "range": "0.22 eV, 10% of their mean size (0.22 eV without RPBE)", "signs": "agree"}, "in_rev-vdW-DF2": {"apart": {"WF*": "W to 4 W", "H*": "H to 3 W", "W*": "W to 4 W", "HF*": "F to 1 W"}, "at_the_top": {"bonds_to_the_slab_Å": {"W1–W(s)": [2.46, 2.46, 2.77, 2.81]}, "own_bonds_Å": {"F2–H3": 0.93}, "bader_charge_e": -0.13, "bader_charges_e": {"W1": -0.12, "F2": -0.72, "H3": 0.71}, "work_function_eV": {"clean": 5.02, "with_it": 4.2}, "d_band_centre_of_the_bonded_atoms_when_clean_eV": 0.0, "largest_move_of_a_slab_atom_Å": 0.13, "wavenumbers_cm-1": "353i 273i 50i 35 39 51 122 186 4018", "structure_Å": "W1 0.00 0.00 1.84; F2 0.02 -0.41 5.13; H3 0.27 -1.24 5.47; W(s) 1.81 -1.28 0.11; W(s) 0.97 1.32 0.00; W(s) -0.92 -1.35 0.00; W(s) -1.77 1.25 0.11"}}, "notes": ["In RPBE the top lies below the reactants or the products, so the barrier is only the rise to the higher of those."], "run_times": ["a search for a fragment's poses with the learned potential PET-MAD (66 atoms): 92 s on 16 vCPUs (Intel Xeon).", "a search for a step's saddles with the learned potential PET-MAD (67 atoms): 1,618 s on 16 vCPUs (Intel Xeon).", "rev-vdW-DF2 search for a saddle and its ends in our DFT code, with the learned potential PET-MAD choosing the steps (67 atoms): 4,510 s on 16 vCPUs (Intel Xeon).", "rev-vdW-DF2 relaxation of a slab in our DFT code (64 atoms): 78 s on 16 vCPUs (Intel Xeon).", "rev-vdW-DF2 single point on a slab in our DFT code, with a search for lower electronic states, 3 runs (64 to 67 atoms): 57 to 863 s each on 16 vCPUs (AMD EPYC, Intel Xeon).", "r²SCAN+rVV10 single point on a slab in our DFT code, with a search for lower electronic states, 2 runs (64 to 67 atoms): 232 to 594 s each on 16 vCPUs (Intel Xeon).", "optB88-vdW single point on a slab in our DFT code, with a search for lower electronic states, 2 runs (64 to 67 atoms): 48 to 63 s each on 16 vCPUs (AMD EPYC, Intel Xeon).", "RPBE single point on a slab in our DFT code, with a search for lower electronic states, 2 runs (64 to 67 atoms): 58 to 71 s each on 16 vCPUs (Intel Xeon).", "searches for saddles and their ends with a learned potential, and not DFT (67 atoms): 15 s on one shared H100.", "rev-vdW-DF2 force constants of an adsorbate by finite differences in our DFT code (67 atoms): 710 s on 16 vCPUs (Intel Xeon)."]}